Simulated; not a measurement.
{"formula": "Sc2Fe3Pt", "space_group": "P6_3/mmc", "property": "band gap", "method": {"name": "HSE06, without phonons or spin–orbit coupling", "program": "dft", "known_error": "In our tests HSE06 closed several narrow gaps, of up to 0.3 eV, and an optical one of 0.75 eV. A zero can also be false where the real crystal has a lower symmetry."}, "notes": ["The remaining notes are on the crystal's structure and ground state.", "r²SCAN puts the magnetic metals Cr, Fe and Co too low in energy beside many of their compounds, so one that has been made can seem unstable, most of all where that element is among its competing phases.", "r²SCAN can give a metal moments that are too large, or that the real one lacks, and can choose the wrong order."], "values": {"band_gap_eV": 0.0}, "structure": {"cell": {"a": 5.004, "c": 8.543}, "sites": [["Sc", "4f", "1/3", "2/3", 0.0631], ["Fe", "6h", 0.8278, 0.6556, 0.25], ["Pt", "2a", 0, 0, 0]], "relaxed_in": "r²SCAN", "starting_structure": "a calculated one from the Alexandria database"}, "ground_state": {"method": "r²SCAN", "program": "dft", "energy_above_hull_meV_per_atom": 47, "band_gap_eV": 0.0, "band_gap_with_spin_orbit_eV": 0.0, "magnetic_order": "ferrimagnetic"}, "notes_on_the_results": {"notes": ["Neither spin has a gap at the Fermi level in HSE06."]}, "run_times": {"this_property": ["HSE06 single point with band energies (12 atoms, 108 k-points, bands at 9 k-points, spin-polarised): 2.0 min on 16 vCPUs (AMD EPYC).", "HSE06 single point (12 atoms, 108 k-points, spin-polarised): 44 s on 16 vCPUs (AMD EPYC).", "Together these used 44 vCPU-minutes."]}}